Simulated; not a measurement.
{"formula": "Bi2Mg4O9", "space_group": "P-3c1", "property": "point defect", "of": {"defect": "Sn on Bi's site"}, "method": {"name": "HSE06 supercell at one k-point, with the atoms held where r²SCAN left them after a search in PBEsol, and corrected for its size", "program": "VASP 6.6.1, with our DFT code for the band gap and the permittivities, and pydefect 0.10.1 for the correction", "known_error": "Only two deep acceptors' levels were checked, which were 0.06 and 0.13 eV deeper than measured; it binds localised holes less deeply than our study in r²SCAN, by up to 2 eV in the widest gaps."}, "notes": ["Charges from +1 to −1 were calculated, in a supercell of 120 atoms whose images lie 10.6 Å apart. There, at one mean-value k-point, away from Γ, VASP relaxed twelve defect structures with PBEsol, and then, with r²SCAN, the best at each charge that the defect held. A relaxation stops, often at its first step in the second functional, once it is predicted to gain under 4 meV more in the first or 8 meV in the second, and that gain is counted. One that runs out of steps may have up to 50 meV left. The size correction (after Kumagai and Oba) uses a static permittivity of 9.8 to 13.7 by axis.", "This Sn has no valence electron left to give once the defect's charge is −1, so at +1 the further holes are on the host's atoms. Only the nearest neighbours are listed, so longer bonds may be left out.", "The remaining notes are on the crystal's structure and ground state.", "The gap in r²SCAN is typically 20 to 30% too narrow, by our tests."], "caution": "Some of these results are doubtful; see the notes after them.", "values": {"host_band_gap_eV": 2.85, "stable_charges": [1, 0, -1], "further_charges_may_be_stable": true, "transition_levels": [{"charges": "+1/0", "above_valence_band_eV": 0.22, "below_conduction_band_eV": 2.63}, {"charges": "0/-1", "above_valence_band_eV": 0.97, "below_conduction_band_eV": 1.87}]}, "structure": {"cell": {"a": 5.287, "c": 14.23}, "sites": [["Bi", "4c", 0, 0, 0.1406], ["Mg", "4d", "1/3", "2/3", 0.0166], ["Mg", "4d", "1/3", "2/3", 0.3124], ["O", "6f", 0.2966, 0, 0.25], ["O", "12g", 0.0298, 0.3704, 0.9163]], "relaxed_in": "r²SCAN", "starting_structure": "a calculated one from the Alexandria database"}, "ground_state": {"method": "r²SCAN", "program": "our DFT code", "energy_above_hull_meV_per_atom": 0, "magnetic_order": "none"}, "notes_on_the_results": {"notes": ["VASP then ran HSE06 on four of the defect's structures and on the perfect cell, with the atoms held. Those are the states that were stable in r²SCAN or might become so, and the hybrid hasn't tested any other charge. The valence-band top is the perfect cell's highest level, moved by r²SCAN's step from its k-point to the true top, and the gap of 2.8 eV is HSE06's by our DFT code. These values leave out spin–orbit coupling, which widens the ground state's gap by 0.04 eV.", "As the Fermi level rises through the gap, the defect's charge goes from +1 to 0, then −1. (+1/0) lies 0.22 eV above the valence-band top and 2.63 eV below the conduction-band bottom. (0/−1) lies 0.97 eV above the valence-band top and 1.87 eV below the conduction-band bottom.", "Counting from the valence-band top, the study from r²SCAN's energies, in the same gap, has (0/−1) at 1.24 eV. That study's energy at a charge of 0 isn't plain r²SCAN's, whose self-interaction tends to spread a carrier. The trapped hole's energy is taken from its orbital, as calculated in the same structure without that carrier.", "At a charge of −1, it has 6 O at 2.02 to 2.21 Å, where Bi had 6 O at 2.05 to 2.21 Å. At a charge of 0, with one unpaired electron and 77% of the atoms' spin on one O, it has 6 O at 1.99 to 2.18 Å, where Bi had 6 O at 2.05 to 2.21 Å. At a charge of +1, it has 5 O at 1.93 to 2.26 Å, where Bi had 6 O at 2.05 to 2.21 Å (of which 1 O is now 2.66 Å away), and lies 0.5 Å off the site, and one O atom has moved 1.4 Å off its site, and two O have formed a bond of 1.51 Å.", "At a charge of 0, HSE06 leaves a force of 0.9 eV/Å, net of any in the perfect cell, on an atom, so that state might gain up to some tenths of an eV by relaxing. With self-interaction taken out, the study in r²SCAN traps a hole 1.24 eV from the valence-band top, at a charge of 0. Methods can differ by half an eV or more on such a carrier, even on one structure.", "No starting structure put a second hole into the first one's distortion, so a state with two may lie lower than any here, which would deepen its level or add one.", "In the study in r²SCAN, the last hole at a charge of +1 is bound hardly more deeply, if at all, than one that traps itself in the perfect crystal, which gains 0.44 eV with its self-interaction avoided. So it may belong or pass to the host, and that charge may not be stable. In such a compound of Bi, HSE06's gap may be too wide as well as too narrow, and the levels' depths err with it."]}, "run_times": {"this_property": ["Our DFT code, HSE06 single point with band energies (30 atoms, 36 k-points, bands at 1 k-point): 78 s on 16 vCPUs (AMD EPYC).", "Our DFT code, r²SCAN single point with band energies (30 atoms, 72 k-points, bands at 4 k-points): 20 s on 4 vCPUs (AMD EPYC).", "Our DFT code, r²SCAN DFPT Γ-point phonons, permittivity and Born charges with their ground state (30 atoms, 50 k-points, further k-points of its own for the field's response): 2.0 min on 16 vCPUs (AMD EPYC).", "pydefect, finite-size charge corrections, 21 runs: 2 to 4 s each on 4 vCPUs, summing to 54 s.", "Its runs, timed or not, include those on the perfect crystal, and the semilocal search for the defect's structures."]}}